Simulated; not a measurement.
{"step": "MoOCl3* + Al* → MoOCl2* + AlCl*", "face": "Mo(110)", "about": "Part of a network of reactions for the thermal atomic layer deposition of Mo on itself. The slab was cut from the crystal at rev-vdW-DF2's lattice (a = 3.149 Å), and is 6.7 Å thick, with its lowest 50% of atoms held. In rev-vdW-DF2's tests of this slab with Cl, CO and an adatom, a finer k-mesh than the energies' moved an energy of adsorption by up to 0.03 eV (1.5%), a wider cell (where the site was the same) by 0.02 eV (0.8%), and more held layers by 0.02 eV (0.9%), where the percentages are of those energies' mean size. ", "method": "Plane-wave PAW DFT in our DFT code. rev-vdW-DF2 made the structures and vibrations, from starts that learned potentials proposed, and r²SCAN+rVV10, optB88-vdW and RPBE are single points on those structures. optB88-vdW is close kin to rev-vdW-DF2, so their agreement shows little, and RPBE has no dispersion, so it binds large fragments too weakly. A star marks what is adsorbed. Each fragment is alone in its cell on a clean face, where a film that grows is crowded and rough. Energies are electronic, with no zero-point energy unless they say so. The slab is Mo64, with its lowest 32 atoms held, in a cell of 1.12 nm² by 22.5 Å, with a dipole correction. Its k-mesh is 2×2 shifted for structures and 3×3 for energies, which are extrapolated from a Gaussian smearing of 0.2 eV. Each energy had a search for lower electronic states. rev-vdW-DF2's also tested for a magnet, and the other methods have spin only where it found one. Wavenumbers are with the slab held still, so by the reduced mass the stretch of a bond to one of its atoms is too low, by up to about half where that atom is much the lighter. Reactants and products are each at their lowest found, and apart, from runs that aren't among those timed here. For a metal complex that any cycle doses, a whole silane, H2, O2, O3 and N2O, that is only among the forms in which it lands from the gas. Atoms count as bonded within 1.22 times the sum of their covalent radii plus 0.1 Å, and hollows of different stacking aren't told apart.", "search": "The learned potential PET-MAD began 18 scans and 40 guesses with the bonds half made, and refined the lowest, which it also tried at 24 other places. Another learned potential climbed from 32 copies of the lowest tops. DFT tried 3 of the lowest paths, and a lower one may exist. Moves between sites and conformers are taken to be faster than the step. One calculator jumped between all these structures, which is the likely cause of any warning on its trajectory's energy.", "known_errors": ["Against 15 barriers of small molecules on Ru, Rh, Ir and NiAl, derived from measurements (three are those of functionals that match molecular beams, one of them RPBE), the mean absolute error was 0.41 eV (46% of the mean size) in rev-vdW-DF2, 0.50 (55%) in r²SCAN+rVV10, 0.35 (39%) in optB88-vdW and 0.16 (18%) in RPBE. On average rev-vdW-DF2 put the 7 from the gas 0.56 eV (77%) too low, the 5 splittings on the surface 0.29 eV (31%) too low and the 3 recombinations 0.28 eV (22%) too high. In rev-vdW-DF2, 29 differences between them of over 0.2 eV (0.87 on average) were 58% off, and 86% had the right sign. So rev-vdW-DF2 missed our pass mark (0.2 eV and 25%, with differences under 50% off and 85% right in sign). RPBE met it. Trends between faces are barely tested. No measured case had a halogen, a precursor or a large ligand, or was on Mo or a silicide.", "In all 26 whole reactions that were checked against tabulated enthalpies (of metal halides, carbonyls and RuO₄), all four methods put the way from the gaseous precursor to the film too far uphill, by a mean 1.6 to 1.9 eV a molecule (47% to 57% of the mean size). Their spread doesn't show this error, and how it's shared among the steps is unknown.", "A random 162 steps were searched again on PET-MAD alone, about three times as hard and from another seed. In rev-vdW-DF2 its top was over 0.1 eV lower (about 14% of a typical barrier) in 24, and that much higher in 11. Only 10 of the lower ones were converged saddles that lead to the products, and those were at most 0.5 eV lower.", "As a test of the program alone, VASP made r²SCAN+rVV10 single points on the same structures for 1099 steps of smaller fragments without spin. Its barriers differed from our DFT code's by a mean 0.004 eV (0.6% of their mean size), and by at most 0.03."], "outcome": "The top is a saddle that was converged on DFT's forces, with a negative curvature along its mode. DFT relaxations from its two sides gave the structures before and after it. Those could stop at 0.05 eV/Å, so either may be a shelf and no true minimum. The saddle's mode hardly changes the reacting Mo–Cl or Cl–Al distance, so it's mainly another motion, such as a turn, a slide or an approach to the slab.", "top_above_the_reactants_eV": {"rev-vdW-DF2": 0.48, "r²SCAN+rVV10": 0.64, "optB88-vdW": 0.47, "RPBE": 0.48, "range": "0.17 eV, 33% of their mean size (0.17 eV without RPBE)"}, "reaction_energy_eV": {"rev-vdW-DF2": -0.01, "r²SCAN+rVV10": 0.06, "optB88-vdW": -0.09, "RPBE": -0.63, "range": "0.69 eV, 349% of their mean size (0.15 eV without RPBE)", "signs": "differ"}, "rates": {"about": "By transition-state theory, at kT/h over the highest in free energy of the top and the two sides, with no tunnelling, diffusion or count of equivalent paths. Where two fragments meet, a constant is per site, and is to be multiplied by both coverages. The adsorbate's atoms vibrate harmonically on a rigid slab, with imaginary modes and those under 50 cm⁻¹ raised to that, which understates the entropy of what is loosely bound.", "°C": [200, 300, 400], "forward": {"rev-vdW-DF2_zero_point_change_to_the_top_eV": -0.02, "rev-vdW-DF2_prefactor_over_the_top_at_300_°C_per_s": "7.3e+12", "log10_rate_constant_per_s": {"rev-vdW-DF2": [7.9, 8.8, 9.4], "r²SCAN+rVV10": [6.2, 7.4, 8.2], "optB88-vdW": [8.0, 8.9, 9.5], "RPBE": [7.8, 8.7, 9.4], "range": [1.8, 1.5, 1.3], "range_without_RPBE": [1.8, 1.5, 1.3]}}, "backward": {"rev-vdW-DF2_zero_point_change_to_the_top_eV": -0.02, "rev-vdW-DF2_prefactor_over_the_top_at_300_°C_per_s": "7.5e+11", "log10_rate_constant_per_s": {"rev-vdW-DF2": [6.9, 7.8, 8.4], "r²SCAN+rVV10": [5.9, 7.0, 7.7], "optB88-vdW": [6.1, 7.1, 7.9], "RPBE": [0.2, 2.2, 3.7], "range": [6.7, 5.6, 4.7], "range_without_RPBE": [1.0, 0.8, 0.7]}}}, "in_rev-vdW-DF2": {"apart": {"MoOCl3*": "Mo to 4 Mo; Cl to 3 Mo; Cl to 2 Mo (×2); O to 3 Mo", "Al*": "Al to 4 Mo", "AlCl*": "Al to 4 Mo", "MoOCl2*": "Mo to 4 Mo; Cl to 1 Mo (×2); O to 3 Mo"}, "along_the_path": {"before": {"eV_against_the_top_on_the_structures_mesh": -0.18, "parting_Mo1–Cl2_Å": 2.48, "forming_Cl2–Al6_Å": 3.18, "bonded": "Mo to 4 Mo; Cl to 2 Mo (×2); Cl to 3 Mo; O to 3 Mo; Al to 4 Mo"}, "top": {"eV_against_the_top_on_the_structures_mesh": 0.0, "parting_Mo1–Cl2_Å": 2.56, "forming_Cl2–Al6_Å": 3.08, "bonded": "Mo to 4 Mo; Cl to 2 Mo; Cl to 1 Mo; Cl to 3 Mo; O to 3 Mo; Al to 4 Mo"}, "after": {"eV_against_the_top_on_the_structures_mesh": -0.72, "parting_Mo1–Cl2_Å": 3.9, "forming_Cl2–Al6_Å": 2.38, "bonded": "Mo to 4 Mo; Cl to 2 Mo; Cl to 1 Mo; Cl to 3 Mo; O to 3 Mo; Al to 3 Mo"}}, "at_the_top": {"bonds_to_the_slab_Å": {"Mo1–Mo(s)": [2.43, 2.59, 2.76, 3.11], "Cl2–Mo(s)": [2.61, 2.75], "Cl3–Mo(s)": [2.55], "Cl4–Mo(s)": [2.62, 2.62, 2.72], "O5–Mo(s)": [2.09, 2.15, 2.19], "Al6–Mo(s)": [2.52, 2.71, 2.79, 3.23]}, "own_bonds_Å": {"Mo1–Cl2": 2.56, "Mo1–Cl3": 2.45, "Mo1–Cl4": 2.92, "Mo1–O5": 2.12}, "bader_charge_e": -1.66, "bader_charges_e": {"Mo1": 0.77, "Cl2": -0.62, "Cl3": -0.58, "Cl4": -0.61, "O5": -1.11, "Al6": 0.5}, "work_function_eV": {"clean": 4.84, "with_it": 4.53}, "d_band_centre_of_the_bonded_atoms_when_clean_eV": -0.21, "largest_move_of_a_slab_atom_Å": 0.12, "wavenumbers_cm-1": "83i 53 87 88 98 106 138 157 168 181 200 204 218 259 267 327 363 455", "structure_Å": "Mo1 0.00 0.00 1.91; Cl2 -2.21 -1.21 2.38; Cl3 -1.43 1.88 2.58; Cl4 1.30 -2.60 2.11; O5 1.96 0.63 1.42; Al6 -5.03 -2.40 2.06; Mo(s) 1.77 -1.03 0.06; Mo(s) 0.75 1.61 0.02; Mo(s) -1.08 -1.09 0.03; Mo(s) -1.94 1.60 0.09; Mo(s) -3.76 -1.02 0.11; Mo(s) 2.61 -3.59 0.06; Mo(s) -0.14 -3.62 0.03; Mo(s) 3.49 1.48 0.10; Mo(s) -6.39 -1.04 0.04; Mo(s) -5.62 -3.68 -0.02; Mo(s) -2.87 -3.64 0.00"}}, "notes": ["Past the top further bonds part, to give MoOCl* + AlCl* + Cl*, so the path doesn't end at the equation's products, and any backward rate follows only from detailed balance."], "run_times": ["a search for a fragment's poses with the learned potential PET-MAD (69 atoms): 358 s on 16 vCPUs (AMD EPYC).", "a search for a step's saddles with the learned potential PET-MAD (70 atoms): 1,043 s on 16 vCPUs (AMD EPYC).", "rev-vdW-DF2 search for a saddle and its ends in our DFT code, with the learned potential PET-MAD choosing the steps, 2 runs (70 atoms): 623 to 2,508 s each on 16 vCPUs (AMD EPYC, Intel Xeon).", "rev-vdW-DF2 relaxation of a slab in our DFT code (64 atoms): 29 s on 16 vCPUs (AMD EPYC).", "rev-vdW-DF2 single point on a slab in our DFT code, with a search for lower electronic states, 3 runs (64 to 70 atoms): 19 to 648 s each on 16 vCPUs (AMD EPYC).", "r²SCAN+rVV10 single point on a slab in our DFT code, with a search for lower electronic states, 2 runs (64 to 70 atoms): 123 to 407 s each on 16 vCPUs (AMD EPYC, Intel Xeon).", "optB88-vdW single point on a slab in our DFT code, with a search for lower electronic states, 2 runs (64 to 70 atoms): 37 to 101 s each on 16 vCPUs (AMD EPYC, Intel Xeon).", "RPBE single point on a slab in our DFT code, with a search for lower electronic states, 2 runs (64 to 70 atoms): 32 to 121 s each on 16 vCPUs (AMD EPYC, Intel Xeon).", "searches for saddles and their ends with a learned potential, and not DFT (70 atoms): 19 s on one shared H100.", "rev-vdW-DF2 force constants of an adsorbate by finite differences in our DFT code (70 atoms): 777 s on 16 vCPUs (Intel Xeon)."]}